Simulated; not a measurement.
{"formula": "Ra2PaAmO6", "space_group": "Fm-3m", "property": "Bader charges", "method": {"name": "r²SCAN, with Bader's analysis of the density", "program": "our DFT code", "known_error": "In our tests on over 100 crystals, our DFT code's and VASP's mean charges of an element differed by 0.01 e in the median, and by about 0.3 e at most, in perchlorates, where our DFT code's match a calculation with all the electrons."}, "notes": ["A Bader charge is not an oxidation state: in a salt it's usually smaller, and in an alloy it also counts how the atoms share the space.", "Our own script averages the atoms' charges, and gives any maximum of the density on a bond between two like atoms of a non-metal or metalloid to those atoms.", "The values leave out spin–orbit coupling.", "The remaining notes are on the crystal's structure and ground state.", "Nearly all the compounds of Am and Ra from which the hull is built are copies of like elements' compounds, so a missing competing phase is likelier than usual.", "Few compounds of Pa have been made, so a missing competing phase is likelier than usual.", "A partly filled 5f shell has several states in r²SCAN, and a calculation can end in one that is up to 0.1 eV per atom above the lowest, with another gap and another ranking of the magnetic orders. In our tests against measurement, r²SCAN bound trivalent americium too weakly, by about 0.8 eV for each Am atom, and tetravalent by 0.4. So it can make americium divalent where it really isn't.", "The ground state's moments on americium are the spins alone, without the orbital moments that spin–orbit coupling brings. In trivalent americium, the usual kind, the orbital moment cancels the spin, so americium may really have no moment.", "r²SCAN puts the filled 5f levels of americium too high and the empty ones too low, so the real gap may be much wider than r²SCAN's, as it was by 1.5 to 2 eV in our tests of three dioxides.", "With spin–orbit coupling a gap in r²SCAN is usually too narrow, so it needn't be nearer the real one than the gap without.", "r²SCAN can choose the wrong magnetic order, or give one to a crystal that really has none."], "caution": "The crystal's structure or ground state is in some doubt; see the notes after the results.", "values": {"mean_charges_e": {"Ra": 1.62, "Pa": 2.87, "Am": 2.05, "O": -1.36}, "mean_basin_volumes_Å3": {"Ra": 28.4, "Pa": 15.2, "Am": 17.1, "O": 15.5}}, "structure": {"cell": {"a": 8.995}, "sites": [["Ra", "8c", 0.25, 0.25, 0.25], ["Pa", "4a", 0, 0, 0], ["Am", "4b", 0.5, 0.5, 0.5], ["O", "24e", 0.242, 0, 0]], "relaxed_in": "r²SCAN", "starting_structure": "a guess, made by putting other elements into another crystal's structure, with its cell estimated from like compounds, by learned potentials and a fit to DFT's volumes"}, "ground_state": {"method": "r²SCAN", "program": "our DFT code", "energy_above_hull_meV_per_atom": 0, "magnetic_order": "antiferromagnetic", "kind_of_order_is_decided_in_this_method": false}, "notes_on_the_results": {"notes": ["The remaining notes are on the crystal's structure and ground state.", "The magnetic order is undecided, since the lowest states are too close to rank with confidence.", "The gap depends on the order: in r²SCAN and on the same k-points, another state, with a net moment of 6.0 μB per formula unit, has a gap that is 0.14 eV narrower.", "In its magnetic order, a distortion strains the crystal by up to 0.7% and shifts atoms by up to 0.05 Å, which is averaged out in the structure that is given."]}, "run_times": {"this_property": ["Our DFT code, r²SCAN single point with Bader charges (20 atoms, 108 k-points, spin-polarised): 34 s on 16 vCPUs (Intel Xeon)."]}}